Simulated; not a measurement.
{"fragment": "SiH3SiH2", "formula": "Si2H5", "covered_by": "F*, 8 in the cell, or 7.8 a nm²", "face": "Ir(111)", "about": "Part of a network of reactions for the thermal atomic layer deposition of Ir on itself. The slab was cut from the crystal at rev-vdW-DF2's lattice (a = 3.859 Å), and is 11.1 Å thick, with its lowest 67% of atoms held. In rev-vdW-DF2's tests of this slab with Cl, CO and an adatom, a finer k-mesh than the energies' moved an energy of adsorption by up to 0.02 eV (1.0%), a wider cell (where the site was the same) by 0.05 eV (2.3%), and more held layers by 0.06 eV (2.9%), where the percentages are of those energies' mean size.", "method": "Plane-wave PAW DFT in our DFT code. rev-vdW-DF2 made the structures and vibrations, from starts that learned potentials proposed, and r²SCAN+rVV10, optB88-vdW and RPBE are single points on those structures. optB88-vdW is close kin to rev-vdW-DF2, so their agreement shows little. RPBE has no dispersion, so it binds large fragments too weakly, to the slab and to each other. A star marks what is adsorbed. Energies are electronic, with no zero-point energy unless they say so. PET-MAD ran with D3 dispersion. The layer's copies are spectators, and whatever the equation names is added to them. Every structure has that same count, which stay whole on the slab but are arranged anew, and its energy is taken against the layer alone, as its own search arranged it, which needn't be the lowest way. What is added can squeeze the spectators into the rest of a small cell, which can cost more than on a wide face at this coverage. Only a metal atom that is added, bare or in a complex, may bond to spectators, and not if one of its ligands is their like. Any other bond to one counts as another species, and so as another step. Whether such a layer would form, or last at a process's temperature, isn't tested here.", "the_layer_alone_in_rev-vdW-DF2": {"copies_by_their_bonds": {"F to 1 Ir": 8}}, "known_errors": ["Against 9 binding energies of H, O and small molecules on Ru, Rh and Ir, derived from measurements, the mean absolute error was 0.33 eV (29% of the mean size) in rev-vdW-DF2, 0.49 (43%) in r²SCAN+rVV10, 0.33 (29%) in optB88-vdW and 0.29 (25%) in RPBE. In rev-vdW-DF2, all of them were too strong. RPBE's error is mostly that of NH₃ and two alkanes, which it binds too weakly or not at all. In rev-vdW-DF2, 7 differences between them of over 0.2 eV (0.61 on average) were 25% off, and 100% had the right sign. So rev-vdW-DF2 missed our pass mark (0.2 eV and 25%, with differences under 50% off and 85% right in sign). Trends between faces are barely tested. No measured case had a halogen, a precursor or a large ligand, or was on Mo or a compound.", "That check is of clean faces. Among spectators only two values were checked, water's binding among O on Ru and CO's barrier to burning among O on Rh (with 0.44 of a layer, against the measured 0.5), and the mean absolute error was 0.18 eV (20% of the mean size) in rev-vdW-DF2, 0.33 (37%) in r²SCAN+rVV10, 0.18 (21%) in optB88-vdW and 0.27 (30%) in RPBE. These are too few for a pass.", "A lower arrangement may exist. A fragment that is no step's reactant has seldom had such a start.", "Of 161 random states and tops on covered faces, a search twice as long from another seed found one lower by over 0.1 eV for 29 (18%), by 1.12 eV at most, and only a higher one for 25. It found one for 1 of the 2 that had none.", "In 14 random cases with no spin in the narrower cells, VASP's r²SCAN+rVV10 gave the saddles' heights over their two ends within 0.008 eV of this program's on average (1.0% of their mean size), and 0.04 eV at worst."], "outcome": "The learned potential PET-MAD found no minimum in which it and the layer both stay whole, with no bond between them that would count here as another species. So DFT didn't run it, which doesn't show that it can't bind.", "its_starts": "it broke up (39 starts); it bonded to a spectator (9 starts); a spectator rose out of contact with the slab (8 starts)", "run_times": ["a search for a fragment's layers with the learned potential PET-MAD (118 atoms): 2,085 s on 16 vCPUs (AMD EPYC).", "anneals by molecular dynamics, and relaxations with a learned potential, and not DFT (104 atoms): 139 s on one shared H100.", "relaxations with a learned potential, and not DFT (104 atoms): 1 s on one shared H100.", "rev-vdW-DF2 relaxation of a slab in our DFT code, 4 runs (104 atoms): 63 to 92 s each on 16 vCPUs (AMD EPYC).", "rev-vdW-DF2 single point on a slab in our DFT code, with a search for lower electronic states (104 atoms): 482 s on 16 vCPUs (AMD EPYC).", "a search for a fragment's poses with the learned potential PET-MAD (103 atoms): 191 s on 16 vCPUs (AMD EPYC).", "a search for a fragment's poses among spectators with the learned potential PET-MAD (111 atoms): 317 s on 16 vCPUs (AMD EPYC)."]}